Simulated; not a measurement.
{"formula": "YPdPt", "space_group": "Cmcm", "property": "orbital make-up of the electronic states", "method": {"name": "r²SCAN, with Löwdin's projections of the states", "program": "our DFT code", "known_error": "In our tests on 61 crystals, our DFT code and VASP agreed within 0.05 eV on a centre and 1 point on a share nine times in ten, but another choice of orbitals often changes a share by 10 to 60% of itself, and typically moves a centre by 0.1 eV, or by 0.3 for an early metal's d and 0.7 for a metal's p."}, "notes": ["Our DFT code projects the states on free atoms' orbitals, made orthogonal by Löwdin's method, and our own script averages over energy, so counts and shares are approximate.", "A shell's centre is the mean energy of the middle 80% of its filled states, over all its element's atoms, and its marks are the means around their 10% and 90% points. Its count includes its share of the bonds, so a formally empty shell has one too.", "Energies are from the Fermi level, and states are counted down to −12 eV, or −17 for Y 4d. A shell may have gaps between its marks, so its centre is a mean and needn't be a level. Weight in a distant band can pull a mark far out, and the centre too.", "Densities of states are of both spins, and are converged to about 5%, except beside narrow peaks and in dips. Those at the Fermi level are averaged over about 0.1 eV, so beside a steep edge they take in its tail.", "The rest of the states lies in shells that aren't named, such as most elements' outer s, or in no orbital, as between the atoms. Most metals' empty p shells aren't projected on, so their neighbours' counts and shares take in part of that weight.", "The d shell of Y is wide enough to take in part of the neighbours' states, so its weight in the filled states and at the Fermi level can be too high.", "These states are calculated without spin–orbit coupling, which would split Pt 5d."], "values": {"filled_shells": {"Y 4d": {"electrons_per_atom": 1.9, "centre_eV": -2.96, "lower_mark_eV": -5.2, "upper_mark_eV": -0.6}, "Pd 4d": {"electrons_per_atom": 9.3, "centre_eV": -3.34, "lower_mark_eV": -4.8, "upper_mark_eV": -1.8}, "Pt 5d": {"electrons_per_atom": 9.0, "centre_eV": -3.09, "lower_mark_eV": -4.9, "upper_mark_eV": -1.4}}, "states_at_the_fermi_level_per_eV_per_atom": 0.29, "mean_states_per_eV_per_atom_in_ranges_from_the_fermi_level": {"−1.5 to 0 eV": 0.49, "−0.3 to 0 eV": 0.32, "0 to 0.3 eV": 0.3, "0 to 1.5 eV": 0.5}, "shares_at_the_fermi_level_percent": {"Y 4d": 38, "Pt 5d": 16, "Pd 4d": 10, "the rest": 36}, "states_at_the_fermi_level_per_eV_per_atom_of_its_element": {"Y 4d": 0.33, "Pd 4d": 0.083, "Pt 5d": 0.14}}, "structure": {"cell": {"a": 4.404, "b": 9.155, "c": 5.637}, "sites": [["Y", "4c", 0, 0.3076, 0.25], ["Pd", "4c", 0, 0.6069, 0.25], ["Pt", "4a", 0, 0, 0]], "relaxed_in": "r²SCAN", "starting_structure": "a calculated one from the Alexandria database"}, "ground_state": {"method": "r²SCAN", "program": "our DFT code", "energy_above_hull_meV_per_atom": 41, "magnetic_order": "none"}, "notes_on_the_results": {"notes": ["Within 1.5 eV of the Fermi level the density of states, per eV and atom and averaged over about 0.1 eV, is highest (1.32) at the lower end of that range. Within 1.5 eV of the Fermi level it is lowest (0.29) at the Fermi level."]}, "run_times": {"this_property": ["Our DFT code, r²SCAN single point with density of states (6 atoms, 567 k-points, 3,468-point k-mesh for the density of states): 19 s on 16 vCPUs (AMD EPYC)."]}}